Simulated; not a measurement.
{"formula": "Ca4MgSi2N6", "space_group": "Fddd", "property": "relaxed structure and formation energy", "method": {"name": "r²SCAN", "program": "dft", "known_error": "On compounds other than oxides and halides in our tests, it missed measured formation enthalpies by 0.06 eV per atom and volumes by 1.6% on average. Its competing phases and elements may have used one too. Put on one zero, their energies agreed within 0.13 meV per atom in nine of ten, but about one magnetic run in fifty ended in another state."}, "notes": ["A learned potential took the relaxation's first steps, and DFT finished it. No distortion of lower symmetry was looked for, except any that an order of spins or orbitals brings, so the crystal may be unstable against one.", "The hull is built from a list of measured and predicted phases of these elements, in the same method. Most of those were relaxed by a learned potential and then loosely by DFT, which in a few left the potential's cell as it was.", "A label such as Ca1 counts that element's sites, in the structure's order.", "The formation energy is relative to fcc Ca, hcp Mg, diamond Si and N₂ molecules.", "Our list of phases has no other structure of this formula, so none was compared.", "The gap in r²SCAN is typically 20 to 30% too narrow, by our tests."], "structure": {"origin_choice": 2, "cell": {"a": 7.559, "b": 9.624, "c": 19.273}, "sites": [["Ca", "16g", 0.125, 0.125, 0.2876], ["Ca", "16g", 0.125, 0.125, 0.4729], ["Mg", "8a", 0.125, 0.125, 0.125], ["Si", "16e", 0.4682, 0.125, 0.125], ["N", "16f", 0.125, 0.4852, 0.125], ["N", "32h", 0.0884, 0.371, 0.4481]], "relaxed_in": "r²SCAN", "before_relaxation": {"source": "a guess, made by putting other elements into another crystal's structure, and relaxing or resizing it with learned potentials", "space_group": "Fddd", "origin_choice": 2, "cell": {"a": 7.568, "b": 9.612, "c": 19.313}, "sites": [["Ca", "16g", 0.125, 0.125, 0.2874], ["Ca", "16g", 0.125, 0.125, 0.4736], ["Mg", "8a", 0.125, 0.125, 0.125], ["Si", "16e", 0.4684, 0.125, 0.125], ["N", "16f", 0.125, 0.4851, 0.125], ["N", "32h", 0.0886, 0.371, 0.4478]]}}, "values": {"formation_energy_eV_per_atom": -1.33, "energy_above_hull_meV_per_atom": 0, "cohesive_energy_eV_per_atom": 5.03, "band_gap_eV": 3.05, "gap_is_direct": false, "least_direct_gap_eV": 3.39, "density_g_per_cm3": 3.08, "volume_Å3_per_atom": 13.48, "magnetic_order": "none", "dimensions_of_bonding": 3, "is_polar": false, "nearest_neighbours_Å": {"Si–N": 1.72, "Mg–N": 2.14, "Ca–N": 2.36}, "neighbours": {"Ca1": "6 N (2 at 2.36, 2 at 2.48 and 2 at 2.74 Å)", "Ca2": "6 N (2 at 2.43, 2 at 2.65 and 2 at 2.87 Å) [2 more N at 3.22 Å]", "Mg": "4 N at 2.14 Å [MgN₄ square, angles 82 to 98°]", "Si": "4 N (2 at 1.72 and 2 at 1.79 Å) and 1 Si at 2.37 Å [SiN₄ tetrahedron, angles 97 to 113°]", "N1": "2 Si at 1.79 Å (83° apart) and 4 Ca (2 at 2.74 and 2 at 2.87 Å)", "N2": "1 Si at 1.72 Å, 1 Mg at 2.14 Å and 4 Ca at 2.36 to 2.65 Å"}, "shortest_distances_of_other_pairs_Å": {"Mg–Si": 2.59, "Ca–Si": 3.02, "Ca–Mg": 3.13, "Ca–Ca": 3.23}, "lowest_mixture_of_other_formulas": [{"formula": "Ca5Si2N6", "space_group": "C2/c", "share_of_atoms": 0.667, "formation_energy_eV_per_atom": -1.348, "structure_is_from": "the Materials Project"}, {"formula": "CaMg3SiN4", "space_group": "I4_1/a", "share_of_atoms": 0.231, "formation_energy_eV_per_atom": -1.2, "structure_is_from": "the Materials Project"}, {"formula": "CaSiN2", "space_group": "P2_12_12_1", "share_of_atoms": 0.103, "formation_energy_eV_per_atom": -1.449, "structure_is_from": "our own calculations"}], "energy_above_that_mixture_meV_per_atom": -6}, "notes_on_the_results": {"notes": ["Through its 6 N, Ca1 shares edges with 7 Ca, 1 Mg and 2 Si, and corners with 4 Ca (Ca–N–Ca 135 to 158°), 2 Mg and 4 Si. Through its 6 N, Ca2 shares edges with 7 Ca and 2 Si, and corners with 4 Ca (Ca–N–Ca 137 to 158°), 4 Mg and 4 Si. Through its 4 N, Mg shares edges with 2 Ca and 2 Si, and corners with 12 Ca. Through its 4 N, Si shares edges with 4 Ca, 1 Mg and 1 Si, and corners with 8 Ca.", "The CaSiN₂ in the mixture lies 14 meV per atom below a measured form, which is in space group Pbca (COD 4311197).", "The relaxed crystal is itself among the listed phases, one built by analogy with a form of Ba₄MgSi₂N₆.", "No moments survive from a start with parallel spins.", "The band gap is indirect, from a point near k = (0.47, 0, 0) to Γ. The least direct gap lies at Γ. Here k is in the reciprocal axes of the conventional cell."]}, "run_times": {"relaxation_and_ground_state": ["The learned potential PET-MAD, first guess at the structure, which DFT may not use (26 atoms): 14 s on 4 vCPUs (AMD EPYC).", "r²SCAN single point, 2 runs (26 atoms): 21 s (32 k-points, spin-polarised) and 26 s (100 k-points) on 4 vCPUs (AMD EPYC).", "r²SCAN relaxation (26 atoms, 32 k-points, 5 steps): 10 s on 16 vCPUs (AMD EPYC).", "r²SCAN single point with band energies, 2 runs (26 atoms, 32 k-points): 9 s (bands at 26 k-points) and 13 s (bands at 64 k-points) on 16 vCPUs (AMD EPYC).", "Together these used 13 vCPU-minutes."]}}